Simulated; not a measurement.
{"formula": "Sc(TeO3)F", "space_group": "Pnna", "property": "refractive index and optical absorption", "method": {"name": "r²SCAN by independent particles, moved to HSE06's gap, without excitons, local fields, phonons or spin–orbit coupling", "program": "dft", "known_error": "In our tests on 54 crystals with direct gaps over 1.2 eV, it missed the refractive index measured below the gap by 3% on average, while Abbe numbers were about a quarter too high, and absorption near the edge was often only half the measured."}, "notes": ["If p, d or f levels of Te form a band edge, spin–orbit coupling mixes them, which can brighten a weak or forbidden transition, though not one that parity forbids.", "The remaining notes are on the crystal's structure and ground state.", "The gap in r²SCAN is typically 20 to 30% too narrow, by our tests."], "values": {"refractive_index_at_long_wavelengths": 1.9, "electronic_permittivity": 3.63, "refractive_index_at_589_nm": 1.95, "refractive_index_at_589_nm_by_polarisation": {"along a": 1.9, "along b": 1.99, "along c": 1.95}, "birefringence_at_long_wavelengths": 0.08, "birefringence_at_589_nm": 0.088, "abbe_number": 30, "onset_of_direct_absorption_at_1_per_μm_eV": 5.07, "onset_above_band_gap_eV": 0.47, "onset_of_direct_absorption_at_10_per_μm_eV": 5.5, "direct_absorption_at_589_nm_per_μm": 0, "efficiency_of_an_ideal_solar_cell_0.5_μm_thick_by_direct_absorption_percent": 0.0}, "structure": {"cell": {"a": 5.796, "b": 22.125, "c": 5.538}, "sites": [["Sc", "4c", 0.25, 0, 0.1776], ["Sc", "4d", 0.072, 0.25, 0.25], ["Te", "8e", 0.2067, 0.6076, 0.8046], ["O", "8e", 0.0455, 0.1606, 0.3508], ["O", "8e", 0.0561, 0.5505, 0.5948], ["O", "8e", 0.1367, 0.5608, 0.0749], ["F", "8e", 0.1849, 0.7315, 0.5019]], "relaxed_in": "r²SCAN", "starting_structure": "a measured one from the Crystallography Open Database"}, "ground_state": {"method": "r²SCAN", "program": "dft", "energy_above_hull_meV_per_atom": 0, "magnetic_order": "none"}, "notes_on_the_results": {"notes": ["Every transition is moved up by 0.87 eV, which makes the least direct gap 4.76 eV, as in HSE06. The band gap in HSE06 is 4.59 eV, and without phonons nothing is absorbed between the two.", "The transition across r²SCAN's least direct gap, at Γ, is weak: its Kane energy 2|p|²/m is 0.02 eV, as a mean over polarisations (0.00 along a, 0.00 along b and 0.06 along c). Several states lie at each end, and the Kane energy is summed over those at one end. The first transition at that point whose mean Kane energy is 1 eV or more lies 0.78 eV higher.", "Direct absorption that is under 1 per μm, but can still matter in a thick piece, begins at the least direct gap of 4.76 eV.", "The polarisations' onsets lie close together: their spread, from where one reaches 1 per μm to where all do, is 0.04 eV.", "Up to 12 eV, the mean ε₂, smoothed, has peaks of 4.5 at 6.1 eV, 4.8 at 7.2 eV and 4.5 at 9.5 eV.", "The onsets share the error of HSE06's gap. In our tests on crystals other than halides to which it gave 4 to 6 eV, HSE06 missed 14 measured band gaps by 0.4 eV on average, nearly always too narrow, and 28 edges of absorption by as much, either way."]}, "run_times": {"this_property": ["HSE06 single point with band energies (48 atoms, 12 k-points, bands at 4 k-points): 68 s on 32 vCPUs (AMD EPYC).", "r²SCAN single point with independent-particle optics, 2 runs (48 atoms, 24 k-points): 33 s (1 k-point for the optics, 124 empty bands) and 13 min (189 empty bands) on 16 vCPUs (AMD EPYC).", "Together these used 4.2 vCPU-hours."]}}